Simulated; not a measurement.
{"formula": "Ag2ZnSiTe4", "space_group": "I-4", "property": "phonon spectrum", "method": {"name": "harmonic phonons by finite displacements in r²SCAN+rVV10", "program": "The DFT code for the forces and phonopy 4.13 for the interpolation, with our own scripts for the force constants and sums", "known_error": "In our tests of r²SCAN on insulators without moments, the highest optical frequency at Γ, without any longitudinal shift, was typically 1.3% from the measured one (91 crystals) and the entropy at 298 K 1.2% (62), with nine in ten within about 6 and 4%, but one soft polar mode was 30% too low."}, "notes": ["The force constants are from frozen waves at 4 distinct wavevectors, on a superlattice that is at least 12 Å across.", "The LO–TO splitting is from Born charges and ε∞ found by perturbation theory with r²SCAN.", "The optical frequencies at Γ are without the shift of the longitudinal modes.", "The sums over the modes are given whether or not the crystal survives to each temperature, and leave out anharmonicity and thermal expansion.", "An instability between the calculated wavevectors could be missed, as could a weak one to a uniform strain.", "The Debye temperature is that of a Debye spectrum with the same mean frequency, and can lie far from the usual one, which rests on the sound waves.", "The dispersion's lines are in the reciprocal axes of the conventional cell, and run from Γ up to the wave that doubles the primitive cell. A point with * is interpolated, which is least sure for the lowest branches, and can make a real mode imaginary. At ζ = 0 the longitudinal modes have their shift for that direction.", "Wavevectors q are in the reciprocal axes of the conventional cell.", "The values leave out spin–orbit coupling.", "The remaining notes are on the crystal's structure and ground state.", "r²SCAN+rVV10 puts Cu's and Ag's filled d levels too high, so such a compound's gap is typically 0.6 to 1.1 eV too narrow, and can close.", "With spin–orbit coupling a gap in r²SCAN+rVV10 is usually too narrow, so it needn't be nearer the real one than the gap without."], "structure": {"cell": {"a": 6.303, "c": 11.816}, "sites": [["Ag", "2a", 0, 0, 0], ["Ag", "2c", 0, 0.5, 0.25], ["Zn", "2b", 0, 0, 0.5], ["Si", "2d", 0, 0.5, 0.75], ["Te", "8g", 0.2243, 0.2593, 0.6269]], "relaxed_in": "r²SCAN+rVV10", "starting_structure": "a calculated one, made by putting other elements into a structure from the Materials Project or the Crystallography Open Database and relaxing it with the learned potential PET-OMat"}, "values": {"has_imaginary_modes": false, "highest_frequency_cm-1": 355, "optical_frequencies_at_gamma_cm-1": [25, 25, 50, 61, 71, 71, 115, 115, 125, 128, 131, 133, 140, 140, 151, 180, 180, 180, 336, 336, 339], "highest_longitudinal_frequency_at_gamma_cm-1": 347, "frequencies_at_zone_boundary_cm-1": {"q = (0, 0, 1)": [26, 26, 37, 38, 38, 48, 59, 59, 90, 93, 118, 118, 127, 136, 138, 138, 142, 149, 182, 182, 183, 347, 348, 348], "q = (1/2, 1/2, 0)": [28, 29, 33, 34, 38, 44, 62, 64, 99, 102, 114, 120, 125, 132, 135, 137, 147, 152, 179, 181, 183, 340, 345, 355], "q = (1/2, 0, 1/2)": [29, 32, 38, 42, 48, 59, 65, 68, 89, 92, 106, 110, 127, 132, 139, 140, 145, 152, 176, 184, 185, 333, 343, 348]}, "dispersion_cm-1": {"(ζ, 0, 0)": {"ζ = 0": [0, 0, 0, 25, 25, 50, 61, 71, 71, 115, 118, 125, 128, 131, 133, 140, 141, 151, 180, 180, 186, 336, 339, 345], "ζ = 1/4*": [20, 24, 29, 32, 42, 50, 61, 69, 71, 108, 110, 124, 127, 132, 136, 141, 143, 151, 178, 183, 186, 335, 339, 346], "ζ = 1/2*": [31, 34, 35, 40, 51, 59, 61, 70, 83, 97, 104, 114, 124, 133, 139, 140, 145, 152, 176, 184, 185, 334, 343, 347], "ζ = 3/4*": [29, 33, 37, 38, 45, 50, 60, 65, 91, 99, 110, 112, 127, 133, 136, 140, 147, 151, 179, 183, 184, 341, 347, 348], "ζ = 1": [26, 26, 37, 38, 38, 48, 59, 59, 90, 93, 118, 118, 127, 136, 138, 138, 142, 149, 182, 182, 183, 347, 348, 348]}, "(ζ, ζ, 0)": {"ζ = 0": [0, 0, 0, 25, 25, 50, 61, 71, 71, 115, 118, 125, 128, 131, 133, 140, 141, 151, 180, 180, 186, 336, 339, 345], "ζ = 1/8*": [15, 17, 26, 30, 32, 50, 61, 69, 72, 110, 114, 126, 129, 131, 134, 141, 142, 151, 179, 181, 186, 337, 339, 344], "ζ = 1/4*": [24, 28, 33, 34, 48, 56, 63, 63, 72, 102, 112, 123, 127, 131, 136, 141, 143, 152, 178, 181, 185, 337, 342, 345], "ζ = 3/8*": [28, 32, 33, 36, 44, 48, 60, 66, 87, 104, 113, 119, 127, 130, 138, 138, 144, 152, 178, 182, 183, 340, 342, 352], "ζ = 1/2": [28, 29, 33, 34, 38, 44, 62, 64, 99, 102, 114, 120, 125, 132, 135, 137, 147, 152, 179, 181, 183, 340, 345, 355]}, "(0, 0, ζ)": {"ζ = 0": [0, 0, 0, 25, 25, 50, 61, 71, 71, 115, 115, 125, 128, 132, 137, 140, 140, 151, 180, 180, 185, 336, 336, 347], "ζ = 1/4*": [10, 10, 23, 26, 26, 49, 60, 70, 70, 116, 116, 124, 128, 131, 137, 140, 140, 151, 181, 181, 185, 338, 338, 347], "ζ = 1/2*": [19, 19, 29, 29, 40, 46, 61, 66, 66, 117, 117, 118, 127, 133, 138, 139, 139, 151, 181, 181, 184, 342, 342, 347], "ζ = 3/4*": [24, 24, 35, 35, 39, 48, 62, 62, 74, 106, 118, 118, 127, 135, 138, 138, 140, 150, 182, 182, 183, 346, 346, 347], "ζ = 1": [26, 26, 37, 38, 38, 48, 59, 59, 90, 93, 118, 118, 127, 136, 138, 138, 142, 149, 182, 182, 183, 347, 348, 348]}}, "density_of_states": {"bin_width_cm-1": 20, "percent_of_modes": [1, 16, 9, 9, 3, 11, 15, 10, 4, 9, 0, 0, 0, 0, 0, 0, 3, 9]}, "mean_frequency_cm-1": 132, "mean_frequency_by_element_cm-1": {"Ag": 80, "Zn": 137, "Si": 314, "Te": 112}, "debye_temperature_of_the_mean_frequency_K": 253, "widest_gap_cm-1": 147, "branch_groups": [{"branches": 18, "range_cm-1": [0, 153], "kinetic_energy_percent": {"Te": 58, "Ag": 33}}, {"branches": 3, "range_cm-1": [176, 186], "kinetic_energy_percent": {"Zn": 58, "Te": 42}}, {"branches": 3, "range_cm-1": [333, 355], "kinetic_energy_percent": {"Si": 89, "Te": 10}}], "zero_point_energy_meV_per_atom": 24.6, "vibrational_free_energy_meV_per_atom": {"50 K": 23, "100 K": 15, "200 K": -13, "298 K": -53, "600 K": -217, "1000 K": -495}, "vibrational_entropy_J_per_K_mol_atoms": {"50 K": 9.1, "100 K": 19.6, "200 K": 33.9, "298 K": 43.2, "600 K": 60.2, "1000 K": 72.9}, "isochoric_heat_capacity_J_per_K_mol_atoms": {"50 K": 11.7, "100 K": 18.4, "200 K": 22.6, "298 K": 23.8, "600 K": 24.6, "1000 K": 24.8}, "isochoric_specific_heat_at_298_K_J_per_g_K": 0.232, "mean_on_site_force_constant_N_per_m": {"Ag": 53, "Zn": 85, "Si": 175, "Te": 122}, "rms_displacement_along_one_axis_at_298_K_Å": {"Ag": 0.174, "Zn": 0.141, "Si": 0.11, "Te": 0.127}, "rms_displacement_along_one_axis_at_0_K_Å": {"Ag": 0.053, "Zn": 0.052, "Si": 0.051, "Te": 0.042}, "rms_displacement_by_axis_at_298_K_Å": {"Ag": {"c": 0.174, "perpendicular to c": 0.175}, "Zn": {"c": 0.139, "perpendicular to c": 0.142}, "Si": {"c": 0.109, "perpendicular to c": 0.111}, "Te": {"c": 0.134, "perpendicular to c": 0.123}}}, "ground_state": {"method": "r²SCAN+rVV10", "program": "dft", "energy_above_hull_meV_per_atom": 1, "magnetic_order": "none"}, "notes_on_the_results": {"notes": ["The zone's boundary is listed only where a wave doubles the cell. The softest mode there has 56% of its kinetic energy on Ag and 44% on Te. Ag moves furthest."]}, "run_times": {"this_property": ["r²SCAN+rVV10 single point (8 atoms, 128 k-points): 23 s on 4 vCPUs (AMD EPYC).", "r²SCAN+rVV10 single point, 58 runs: from 10 s (8 atoms, 128 k-points) to 34 s (16 atoms, 64 k-points) on 16 vCPUs (AMD EPYC), summing to 18 min.", "r²SCAN DFPT permittivity and Born charges with their ground state (8 atoms, 5×5×5 k-mesh, 7×7×7 k-mesh for the density and further k-points of its own for the field's response): 6.0 min on 4 vCPUs (Intel Xeon Platinum 8488C).", "phonopy, phonon spectrum and thermal properties from given force constants (8 atoms): 2 s on 4 vCPUs (Intel Xeon).", "phonopy, phonon density of states from given force constants (8 atoms): 2 s on 4 vCPUs (Intel Xeon).", "phonopy, phonon dispersion from given force constants (8 atoms): 1 s on 4 vCPUs (Intel Xeon).", "Together these used 5.4 vCPU-hours."]}}